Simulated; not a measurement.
{"formula": "Ti3TaPd2", "space_group": "P4/mmm", "property": "relaxed structure and formation energy", "method": {"name": "r²SCAN", "program": "dft", "known_error": "On alloys and other crystals with few anions or none in our tests, it missed measured formation enthalpies by 0.05 eV per atom and volumes by 1.5% on average. Its competing phases and elements may have used any of our builds. Put on one zero, their energies agreed within 0.13 meV per atom in nine of ten, but about one magnetic run in fifty ended in another state."}, "notes": ["A learned potential took the relaxation's first steps, and DFT finished it. No distortion of lower symmetry was looked for, except any that an order of spins or orbitals brings, so the crystal may be unstable against one.", "The values with spin–orbit coupling rest on a further run, with no atom moved and the spins started along c. All the others leave it out.", "The hull is built from a list of measured and predicted phases of these elements, in the same method. Most of those were relaxed by a learned potential and then loosely by DFT, which in a few left the potential's cell as it was.", "In our tests the cohesive energies of 22 transition metals missed by 0.4 eV per atom on average, and a compound carries its elements' errors in proportion.", "The states at the Fermi level are averaged over about 0.1 eV.", "A label such as Ti1 counts that element's sites, in the structure's order.", "The formation energy is relative to ω-Ti (lower in r²SCAN than its usual form), bcc Ta and fcc Pd (ferromagnetic in r²SCAN, unlike the real metal; the moments lower that metal by about 10 meV per Pd atom).", "Our list of phases has no other structure of this formula, so none was compared.", "r²SCAN can give a metal moments that are too large, or that the real one lacks, and can choose the wrong order."], "caution": "Some of these results are doubtful; see the notes after them.", "values": {"formation_energy_eV_per_atom": -0.367, "energy_above_hull_meV_per_atom": 46, "cohesive_energy_eV_per_atom": 5.4, "band_gap_eV": 0.0, "states_at_fermi_level_per_eV_per_atom": 0.96, "unenhanced_sommerfeld_coefficient_mJ_per_K2_per_mol_of_atoms": 2.26, "density_g_per_cm3": 9.12, "volume_Å3_per_atom": 16.31, "magnetic_order": "antiferromagnetic", "kind_of_order_is_decided_in_this_method": false, "net_moment_μB_per_formula_unit": 0.0, "formation_energy_with_spin_orbit_eV_per_atom": -0.369, "band_gap_with_spin_orbit_eV": 0.0, "states_at_fermi_level_with_spin_orbit_per_eV_per_atom": 0.95, "dimensions_of_bonding": 3, "is_polar": false, "nearest_neighbours_Å": {"Ti–Pd": 2.7, "Ti–Ta": 2.85}, "neighbours": {"Ti1": "8 Pd at 2.81 Å and 6 Ti (4 at 3.01 and 2 at 3.50 Å)", "Ti2": "4 Pd at 2.70 Å, 4 Ta at 2.85 Å and 5 Ti (4 at 3.01 and 1 at 3.50 Å)", "Ta": "8 Ti at 2.85 Å and 4 Ta at 3.01 Å [cuboctahedron]", "Pd": "8 Ti (4 at 2.70 and 4 at 2.81 Å) and 4 Pd at 3.01 Å [cuboctahedron]"}, "shortest_distances_of_other_pairs_Å": {"Ta–Pd": 3.56}, "lowest_mixture_of_other_formulas": [{"formula": "Ti2Pd", "space_group": "I4/mmm", "share_of_atoms": 0.625, "formation_energy_eV_per_atom": -0.453, "structure_is_from": "the Materials Project"}, {"formula": "Ti2Pd3", "space_group": "Cmcm", "share_of_atoms": 0.208, "formation_energy_eV_per_atom": -0.616, "structure_is_from": "the Materials Project"}, {"formula": "Ta", "space_group": "P-42_1m", "share_of_atoms": 0.167, "formation_energy_eV_per_atom": -0.01, "lies_below_the_elements_reference": true, "structure_is_from": "the Materials Project"}], "energy_above_that_mixture_meV_per_atom": 46}, "structure": {"cell": {"a": 3.011, "c": 10.791}, "sites": [["Ti", "1a", 0, 0, 0], ["Ti", "2g", 0, 0, 0.3242], ["Ta", "1d", 0.5, 0.5, 0.5], ["Pd", "2h", 0.5, 0.5, 0.1698]], "relaxed_in": "r²SCAN", "before_relaxation": {"source": "a calculated one from the Alexandria database", "space_group": "P4/mmm", "cell": {"a": 3.049, "c": 10.651}, "sites": [["Ti", "1a", 0, 0, 0], ["Ti", "2g", 0, 0, 0.3262], ["Ta", "1d", 0.5, 0.5, 0.5], ["Pd", "2h", 0.5, 0.5, 0.1704]]}}, "notes_on_the_results": {"notes": ["The magnetic order is undecided, since the lowest states are too close to rank with confidence.", "In its magnetic order, a distortion shifts atoms by up to 0.09 Å, which is averaged out in the structure that is given."]}, "run_times": {"relaxation_and_ground_state": ["The learned potential PET-MAD, first guess at the structure, which DFT may not use (6 atoms): 11 s on 4 vCPUs (AMD EPYC).", "r²SCAN single point, 8 runs: from 8 s (6 atoms, 486 k-points, light settings) to 29 s (6 atoms, 1,024 k-points, spin-polarised) on 4 vCPUs (AMD EPYC), summing to 2.2 min.", "r²SCAN single point, 7 runs (spin-polarised): from 12 s (12 atoms, 256 k-points, light settings) to 74 s (24 atoms, 256 k-points) on 16 vCPUs (AMD EPYC), summing to 3.5 min.", "r²SCAN relaxation, 2 runs (spin-polarised): 14 s (6 atoms, 392 k-points, 7 steps) and 84 s (24 atoms, 108 k-points, 8 steps) on 16 vCPUs (AMD EPYC).", "r²SCAN single point, 2 runs (12 atoms, spin-polarised, light settings): 49 s (243 k-points) and 59 s (256 k-points) on 4 vCPUs (AMD EPYC).", "r²SCAN single point with band energies (24 atoms, 256 k-points, bands at 113 k-points, spin-polarised): 92 s on 16 vCPUs (AMD EPYC).", "r²SCAN single point with density of states (24 atoms, 48 k-points, 384-point k-mesh for the density of states, spin-polarised): 49 s on 16 vCPUs (AMD EPYC).", "r²SCAN+SOC single point with density of states (24 atoms, 48 k-points, 384-point k-mesh for the density of states): 2.8 min on 16 vCPUs (AMD EPYC).", "Together these used 3.0 vCPU-hours."]}}